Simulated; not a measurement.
{"formula": "PuPd2GeSi", "space_group": "I4mm", "property": "orbital make-up of the electronic states", "method": {"name": "r²SCAN, with Löwdin's projections of the states", "program": "our DFT code", "known_error": "In our tests on 61 crystals, our DFT code and VASP agreed within 0.05 eV on a centre and 1 point on a share nine times in ten, but another choice of orbitals often changes a share by 10 to 60% of itself, and typically moves a centre by 0.1 eV, or by 0.3 for an early metal's d and 0.7 for a metal's p."}, "notes": ["Our DFT code projects the states on free atoms' orbitals, made orthogonal by Löwdin's method, and our own script averages over energy, so counts and shares are approximate.", "A shell's centre is the mean energy of the middle 80% of its filled states, over all its element's atoms, and its marks are the means around their 10% and 90% points. Its count includes its share of the bonds, so a formally empty shell has one too.", "Energies are from the Fermi level, and states are counted down to −12 eV, or −17 for Pu 6d, Ge 4s, Ge 4p and Si 3p. A shell may have gaps between its marks, so its centre is a mean and needn't be a level. Weight in a distant band can pull a mark far out, and the centre too.", "In reality the 5f states of Pu are much changed by spin–orbit coupling and by correlation, which are left out, so their figures are only a rough guide.", "Densities of states are of both spins, and are converged to about 5%, except beside narrow peaks and in dips. Those at the Fermi level are averaged over about 0.1 eV, so beside a steep edge they take in its tail.", "The rest of the states lies in shells that aren't named, such as most elements' outer s, or in no orbital, as between the atoms. Most metals' empty p shells aren't projected on, so their neighbours' counts and shares take in part of that weight.", "The d shell of Pu is wide enough to take in part of the neighbours' states, so its weight in the filled states and at the Fermi level can be too high.", "The remaining notes are on the crystal's structure and ground state.", "A partly filled 5f shell has several states in r²SCAN, and a calculation can end in one that is up to 0.1 eV per atom above the lowest, with another gap and another ranking of the magnetic orders. In our tests, r²SCAN's volumes for metals with moments on plutonium ran from 6% too small to 10% too large.", "The ground state's moments on plutonium are the spins alone, without the orbital moments that spin–orbit coupling brings. The real moments on plutonium, and their order, may be quite different, and in many such metals they vanish.", "DFT can miss strong correlation in the 5f bands of plutonium, so the real states at the Fermi level may be quite different.", "r²SCAN can give a metal moments that are too large, or that the real one lacks, and can choose the wrong order."], "caution": "The crystal's structure or ground state is in some doubt; see the notes after the results.", "values": {"filled_shells": {"Pu 6d": {"electrons_per_atom": 2.4, "centre_eV": -3.18, "lower_mark_eV": -9.1, "upper_mark_eV": -0.3}, "Pu 5f": {"electrons_per_atom": 5.3, "centre_eV": -1.09, "lower_mark_eV": -1.9, "upper_mark_eV": -0.2}, "Pd 4d": {"electrons_per_atom": 9.2, "centre_eV": -3.64, "lower_mark_eV": -5.3, "upper_mark_eV": -1.7}, "Ge 4s": {"electrons_per_atom": 1.2, "centre_eV": -9.14, "lower_mark_eV": -10.5, "upper_mark_eV": -3.7}, "Ge 4p": {"electrons_per_atom": 2.8, "centre_eV": -3.25, "lower_mark_eV": -6.2, "upper_mark_eV": -0.5}, "Si 3p": {"electrons_per_atom": 2.7, "centre_eV": -3.49, "lower_mark_eV": -6.4, "upper_mark_eV": -0.5}}, "states_at_the_fermi_level_per_eV_per_atom": 0.85, "mean_states_per_eV_per_atom_in_ranges_from_the_fermi_level": {"−1.5 to 0 eV": 1.17, "−0.3 to 0 eV": 1.16, "0 to 0.3 eV": 0.8, "0 to 1.5 eV": 0.56}, "shares_at_the_fermi_level_percent": {"Pu 5f": 47, "Pd 4d": 17, "Pu 6d": 14, "Ge 4p": 9, "Si 3p": 8, "Ge 4s": 1, "the rest": 4}, "states_at_the_fermi_level_per_eV_per_atom_of_its_element": {"Pu 6d": 0.59, "Pu 5f": 2.0, "Pd 4d": 0.35, "Ge 4s": 0.037, "Ge 4p": 0.36, "Si 3p": 0.34}}, "structure": {"cell": {"a": 4.201, "c": 10.155}, "sites": [["Pu", "2a", 0, 0, 0], ["Pd", "4b", 0, 0.5, 0.2445], ["Ge", "2a", 0, 0, 0.3866], ["Si", "2a", 0, 0, 0.6218]], "relaxed_in": "r²SCAN", "starting_structure": "a guess, made by putting other elements into another crystal's structure, and relaxing or resizing it with learned potentials"}, "ground_state": {"method": "r²SCAN", "program": "our DFT code", "energy_above_hull_meV_per_atom": 0, "magnetic_order": "antiferromagnetic"}, "notes_on_the_results": {"notes": ["Within 1.5 eV of the Fermi level the density of states, per eV and atom and averaged over about 0.1 eV, is highest (2.27) at −1.35 eV. It stays above half of that from −1.58 to −1.23 eV, which reaches beyond those 1.5 eV. Within 1.5 eV of the Fermi level it is lowest (0.26) at the upper end of that range.", "The remaining notes are on the crystal's structure and ground state.", "In its magnetic order, a distortion strains the crystal by up to 0.4% and shifts atoms by up to 0.03 Å, which is averaged out in the structure that is given."]}, "run_times": {"this_property": ["Our DFT code, r²SCAN single point with density of states (10 atoms, 9×9×9 k-mesh, 17×17×17 k-mesh for the density of states, spin-polarised): 8.1 min on 16 vCPUs (AMD EPYC)."]}}